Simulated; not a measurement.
{"formula": "ScPt2In", "space_group": "Fm-3m", "property": "optical response and colour of a metal", "method": {"name": "r²SCAN", "program": "dft", "known_error": "In our tests on 21 metals, its reflectance near 633 nm missed the measured one by 4 percentage points in the median, but by 19 to 28 in copper, TiN and AuAl₂, and in an earlier test by 38 in VN."}, "notes": ["The spectrum is that of independent particles, without local fields or spin–orbit coupling. The free electrons' damping isn't calculated, but taken as 0.1 eV. The transitions between bands are smeared by 0.1 eV, and their lifetimes, which would smooth peaks and dips, are left out.", "A reflectance is a flat surface's at normal incidence, and the colour is that of its mirror reflection in daylight. They and ε are means over polarisations. The film is free-standing and has that mean ε, and the sunlight is AM1.5G. The sphere is far smaller than the wavelength, and a value for a range is a mean over photon energy. The dip is the lowest clear local minimum from 390 to 750 nm, and its place is only rough.", "The lowest plasmon is taken as the first energy at which ε₁ rises through zero with an ε₂ under 2, or under 5 if that zero is sharp. The strongest peak of energy loss can lie far higher. Over 8 eV ε₁ often grazes zero, so the plasmon can be many eV wide, and another zero could have counted. Its energy hasn't been tested against measurement.", "The remaining notes are on the crystal's structure and ground state.", "A real form can lie above another if it is made at high pressure or temperature. DFT can also misrank two forms, as r²SCAN puts rutile above anatase, and hcp Co above bcc."], "structure": {"cell": {"a": 6.547}, "sites": [["Sc", "4a", 0, 0, 0], ["Pt", "8c", 0.25, 0.25, 0.25], ["In", "4b", 0.5, 0.5, 0.5]], "relaxed_in": "r²SCAN", "starting_structure": "a calculated one from the Materials Project"}, "values": {"unscreened_plasma_energy_of_free_electrons_eV": 6.45, "lowest_plasmon_eV": 12.52, "interband_onset_eV": null, "reflectance_percent": {"450 nm": 30, "550 nm": 44, "633 nm": 73, "650 nm": 76}, "permittivity_at_633_nm": {"ε1": -8.6, "ε2": 5.2}, "dip_in_reflectance": {"wavelength_nm": 480, "reflectance_percent": 29}, "interband_ε2": {"0.5 eV": 65, "0.75 eV": 63, "1 eV": 43, "1.25 eV": 15, "1.5 eV": 8.2, "2 eV": 4.5, "3 eV": 7.2, "5 eV": 12}, "plasmonic_quality_−ε1/ε2_at_633_nm": 1.7, "colour_CIELAB": {"L*": 75, "a*": 18, "b*": 24, "C*": 30}, "sunlight_absorbed_by_an_opaque_piece_percent": 32, "daylight_through_a_10_nm_film_percent": 58, "absorption_of_a_small_sphere_in_water_um2_per_um3": {"400 to 700 nm": 28, "700 to 1350 nm": 2.9}, "mean_interband_ε2_from_800_to_2500_nm": 38}, "ground_state": {"method": "r²SCAN", "program": "dft", "energy_above_hull_meV_per_atom": 12, "magnetic_order": "none"}, "notes_on_the_results": {"notes": ["The mean ε₁ first rises through zero at 2.43 eV, but with an ε₂ of 5.3 that is too damped to count as a plasmon. The lowest zero that is sharp, or has little loss, is the plasmon at 12.52 eV.", "Up to 8 eV, the mean ε₂ of the transitions between bands has local peaks of 65 at 0.6 eV, 13 at 3.6 eV and 13 at 5.1 eV. It is already over 1 at 0.3 eV, the lowest energy that is looked at, so no onset is given. A clear window, in which it stays under 1 just above the plasmon, is looked for only where the plasmon lies under 5 eV.", "Between 0.5 and 5 eV, a small sphere of it in water absorbs with its most prominent peak at 2.20 eV, where its cross-section for each volume is 52 μm² per μm³ and ε is −3.4 + 4.6i. The sphere's plasmon needs ε₁ near −3.5 and a small ε₂.", "The remaining notes are on the crystal's structure and ground state.", "The crystal lies 12 meV per atom above another structure of this formula, one from our own calculations in space group Pmma."]}, "run_times": {"this_property": ["r²SCAN single point with independent-particle optics (4 atoms, 1,024 k-points, 37 empty bands): 2.2 min on 4 vCPUs (AMD EPYC)."]}}